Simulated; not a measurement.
{"formula": "GdCrO4", "space_group": "I4_122", "property": "lattice thermal conductivity", "of": {"temperature_K": 600}, "method": {"name": "the phonons' Boltzmann equation with three-phonon, four-phonon and isotope scattering but none by spins, and wave-like tunnelling between branches, on forces from r²SCAN+U", "program": "The DFT code, phono3py 4.13 and FourPhonon 1.3, with our own scripts for the force constants", "known_error": "Our test against measurement left out runs that failed such a check."}, "notes": ["The forces are those of the ferromagnetic state that was calculated, at 0 K. Heat that the spins carry is left out, and so is their scattering of phonons. That scattering would lower the lattice's part, above all where the spins are disordered. In our test at 300 K, MnF₂, MnO and MnTe, and NiO and Fe₂O₃ with a U, came out at 0.7 to 1.4 times their measured conductivities, but Cr₂O₃ at 3.4 times.", "Wavevectors q are in the reciprocal axes of the conventional cell.", "The remaining notes are on the crystal's structure and ground state.", "In our tests on oxides, the gap in r²SCAN with a U missed measured ones by 0.5 eV on average, and was about as often too wide as too narrow.", "r²SCAN+U can choose the wrong magnetic order, or give one to a crystal that really has none.", "With a U, an order of the d orbitals can distort a crystal far more than it really does."], "caution": "Some of these results are doubtful; see the notes after them.", "structure": {"cell": {"a": 7.195, "c": 6.306}, "sites": [["Gd", "4a", 0, 0, 0], ["Cr", "4b", 0, 0, 0.5], ["O", "16g", 0.0051, 0.6812, 0.9217]], "relaxed_in": "r²SCAN+U (U = 1 eV on Cr)", "starting_structure": "a measured one from the Crystallography Open Database"}, "values": {"conductivity_W_per_m_K": null}, "ground_state": {"method": "r²SCAN+U", "program": "dft", "energy_above_hull_meV_per_atom": 0, "magnetic_order": "ferromagnetic"}, "notes_on_the_results": {"notes": ["Those differ slightly, which adds to the error of any difference between the runs, and can by itself fail a check.", "The conductivity isn't settled, since the fitted force constants miss the harmonic forces by 7.7%, where the limit is 5%. That is a failure of the fit, which in a magnet or a metal can come of the electrons changing their state as the atoms move.", "The fitted force constants miss the cubic forces by 28.5%, where the limit is 25%. That is a failure of the fit, which in a magnet or a metal can come of the electrons changing their state as the atoms move. The solution itself came to 2.98 W/(m K), as a mean over directions. That and the figures below may be far off, and count as no values. The force constants were fitted to the forces in 116 randomly displaced supercells, with Born charges found by perturbation theory with PBEsol+U, on the crystal as relaxed in that, with a U of 2.8 eV on Cr.", "By direction, the solution came to 2.53 W/(m K) in the plane of a and b, and 3.88 along c.", "The heat capacity is 2.80 MJ/(m³ K). In displacements as large as classical thermal motion's, the cubic forces are 23% of the harmonic ones. The strongest bonds set that figure, which says little of a loosely held atom. Over all the modes, most of which carry little heat, the phonons' widths are on average 5.4% of their frequencies. Four-phonon collisions make 12% of the scattering of those that carry the heat.", "Half of the heat is carried by phonons below 64 cm⁻¹, and nine tenths below 221, in a spectrum that reaches 932 and whose widest gap runs from 443 to 709. Half is carried by free paths of over 11 nm, in modes that hold 1.2% of the heat capacity. Half is carried by phonons that are faster than 3.0 km/s, and half by those that live longer than 3.4 ps. These medians follow whichever modes still carry the heat, so more scattering can raise them.", "By frequency, in steps of 100 cm⁻¹ from zero, the shares of the heat are 76, 13, 2, 3, 0, 0, 0 and 3%, with 2% above 800. By branch, counted from the lowest at each wavevector, the first 6 carry 31, 27, 20, 1, 2 and 3%, and the other 30 together 17%.", "These are the 8 modes with the largest shares of the heat on this mesh of 686 wavevectors, each with its number of equivalent wavevectors, its frequency, speed and lifetime, and their joint share: branch 3 at q = (1/7, 0, 1/7), ×8, 64 cm⁻¹, 6.4 km/s, 6.2 ps, 4.9%; branch 3 at q = (1/7, 0, 0), ×4, 41 cm⁻¹, 6.0 km/s, 8.4 ps, 3.1%; branch 1 at q = (1/7, 0, 1/7), ×8, 24 cm⁻¹, 2.6 km/s, 24 ps, 3.0%; branch 3 at q = (1/7, 1/7, 1/7), ×8, 70 cm⁻¹, 5.9 km/s, 4.8 ps, 2.8%; branch 2 at q = (1/7, 0, 0), ×4, 19 cm⁻¹, 2.8 km/s, 31 ps, 2.6%; branch 2 at q = (1/7, 0, 1/7), ×8, 39 cm⁻¹, 3.9 km/s, 8.4 ps, 2.4%; branch 3 at q = (0, 0, 1/7), ×2, 56 cm⁻¹, 7.2 km/s, 7.6 ps, 2.4%; branch 1 at q = (2/7, 1/7, 1/7), ×16, 46 cm⁻¹, 3.8 km/s, 5.2 ps, 2.1%. The modes nearest Γ also stand for the longer waves that the mesh misses, so their shares, and those of the lowest frequencies, depend on the mesh.", "It would be 17% higher without four-phonon scattering, the same with one isotope of each element, and 1% higher by relaxation times. Tunnelling between modes gives 16% of it, or 0.48 W/(m K), which is left out of the shares of the heat above. Our own correction for the longest sound waves, which phono3py's mesh samples poorly, gives 10% of the conductivity. In grains of 100 nm, whose walls scatter every phonon, it is 2.53 W/(m K), or 85% as much. That includes 0.49 W/(m K) of tunnelling, which was calculated again with the walls' scattering added to the modes' widths. Of the heat in those grains, tunnelling aside, half is carried below 70 cm⁻¹ and nine tenths below 305, and the lowest three branches carry 73%. With tunnelling, the conductivity within such a grain is 2.17 W/(m K) along a, 2.17 along b and 3.25 along c. Tunnelling isn't calculated again for the mean values without four-phonon scattering and with one isotope of each element, but is held at 0.48 W/(m K).", "By the fitted force constants, the lowest optical mode at Γ is 87 cm⁻¹, moving the atoms mostly perpendicular to c, with 99% of its kinetic energy on O; and the lowest mode of the waves that double the cell, at the zone-boundary point q = (0, 0, 1), is 48 cm⁻¹, moving the atoms mostly perpendicular to c, with 66% of its kinetic energy on Gd, 17% on Cr and 17% on O. A mode can be low because its atoms are heavy, so these shares needn't show which atom is held most loosely.", "At 600 K its phonons are strongly damped. Heat then also shifts their frequencies, which is left out, and can change the value by a third or more.", "A separate calculation of its harmonic spectrum, by frozen waves, found no imaginary mode at its own wavevectors.", "The remaining notes are on the crystal's structure and ground state.", "The crystal's structure is within 0.1 Å of space group I4_1/amd.", "The crystal's relaxation began in space group I4_1/amd with 12 atoms in the primitive cell, and didn't keep that symmetry.", "Learned potentials relaxed some other structures of this formula and put them higher, and DFT didn't calculate them, so one may still be lower."]}, "run_times": {"this_property": ["Drawing of randomly displaced supercells: 1 s on 4 vCPUs (AMD EPYC).", "r²SCAN+U single point, 119 runs (spin-polarised): from 60 s (36 atoms, 36 k-points) to 19 min (60 atoms, 72 k-points) on 16 vCPUs, summing to 6.9 h.", "r²SCAN+U single point (60 atoms, 32 k-points, spin-polarised): 4.9 min on 32 vCPUs (Intel Xeon).", "r²SCAN+U single point (60 atoms, 16 k-points, spin-polarised): 13 min on 16 vCPUs (AMD EPYC).", "r²SCAN+U single point (60 atoms, 3×3×3 k-mesh, spin-polarised): 1.8 h on 32 vCPUs (AMD EPYC).", "r²SCAN+U single point, with its SCF unconverged (60 atoms, 3×3×3 k-mesh, spin-polarised): 25 min on 16 vCPUs (AMD EPYC).", "PBEsol+U single point, 5 runs (12 atoms, spin-polarised): from 8 s (32 k-points, light settings) to 22 s (256 k-points) on 4 vCPUs (AMD EPYC), summing to 59 s.", "PBEsol+U search for the lowest filling of the orbitals, 2 runs (12 atoms, 3×3×3 k-mesh, spin-polarised, light settings): 10 s to 1.7 min each on 4 vCPUs (AMD EPYC).", "PBEsol+U relaxation (12 atoms, 5×5×5 k-mesh, spin-polarised, 8 steps): 36 s on 4 vCPUs (AMD EPYC).", "PBEsol+U relaxation (12 atoms, 256 k-points, spin-polarised, 2 steps): 15 s on 16 vCPUs (AMD EPYC).", "PBEsol+U single point with band energies (12 atoms, 256 k-points, bands at 97 k-points, spin-polarised): 15 s on 16 vCPUs (AMD EPYC).", "PBEsol+U single point with band energies, 2 runs (12 atoms, 256 k-points, spin-polarised): 31 s (bands at 36 k-points) and 32 s (bands at 20 k-points) on 4 vCPUs (AMD EPYC).", "PBEsol+U DFPT permittivity and Born charges with their ground state (12 atoms, 256 k-points, further k-points of its own for the field's response, spin-polarised): 56 s on 16 vCPUs (AMD EPYC).", "phono3py and FourPhonon, phonon Boltzmann transport with three-phonon scattering and randomly sampled four-phonon processes, after a fit of force constants to given forces (12 atoms, 686 three-phonon q-points): 3.2 min on 16 vCPUs (AMD EPYC).", "Together these used 182 vCPU-hours."]}}